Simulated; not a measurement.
{"formula": "Ag2SnSe2S", "space_group": "Cmc2_1", "property": "surface energy and band edges", "of": {"face": "(0 1 0)", "termination": "S, with Ag2SnSe2 at 0.15 Å beneath it as cut"}, "method": {"name": "r²SCAN+rVV10 on a slab", "program": "dft"}, "notes": ["The cut breaks 4.7 Ag–Se (2.62 Å) and 2.3 Sn–S (2.49 Å) bonds per nm², for the two new faces together.", "The slab is bare and stoichiometric. A learned potential (PET-OMat) chose its cut and starting positions, from which r²SCAN+rVV10 relaxed it.", "The values leave out spin–orbit coupling.", "The remaining notes are on the crystal's structure and ground state.", "r²SCAN+rVV10 puts Cu's and Ag's filled d levels too high, so such a compound's gap is typically 0.6 to 1.1 eV too narrow, and can close."], "caution": "Some of these results are doubtful; see the notes after them.", "structure": {"cell": {"a": 12.493, "b": 7.324, "c": 6.826}, "sites": [["Ag", "8b", 0.1465, 0.1598, 0], ["Sn", "4a", 0, 0.3315, 0.4779], ["Se", "8b", 0.1699, 0.178, 0.3801], ["S", "4a", 0, 0.3517, 0.8466]], "relaxed_in": "r²SCAN+rVV10", "starting_structure": "a calculated one from the Alexandria database", "slab": {"atoms": 36, "thickness_A": 11.0, "surface_cell": {"a": 6.83, "b": 12.49, "gamma": 90.0}}}, "values": {"surface_energy_J_per_m2": null, "ionisation_energy_eV": null, "electron_affinity_eV": null}, "ground_state": {"method": "r²SCAN+rVV10", "program": "dft", "energy_above_hull_meV_per_atom": 39, "magnetic_order": "none"}, "notes_on_the_results": {"notes": ["More than 3.5 Å below the face, neighbouring atoms move 0.6 Å against each other as the slab relaxes, so it may no longer be a piece of this crystal. So its figures are unreliable, and none is given as a value."], "on_the_method": {"known_error": "None applies, since it gives no value."}}, "run_times": {"this_property": ["The learned potential PET-OMat, first guess at the structure, which DFT may not use (12 atoms): 9 s on 4 vCPUs (Intel Xeon).", "The learned potential PET-OMat, screening and relaxations of candidate slabs, 3 runs (at most 128 atoms): from 67 s (1 face) to 4.8 min (12 faces) on 16 vCPUs (AMD EPYC), summing to 7.2 min.", "r²SCAN+rVV10 relaxation in a fixed cell (24 atoms, 16 k-points, cell with vacuum, 5 steps): 2.3 min on 16 vCPUs (Intel Xeon).", "r²SCAN+rVV10 relaxation in a fixed cell (36 atoms, 16 k-points, cell with vacuum, 4 steps): 5.4 min on 4 vCPUs (AMD EPYC).", "r²SCAN+rVV10 single point, 3 runs: from 24 s (12 atoms, 120 k-points) to 78 s (36 atoms, 20 k-points, cell with vacuum) on 4 vCPUs, summing to 2.9 min.", "r²SCAN+rVV10 single point with band energies, 2 runs: 43 s (12 atoms, 64 k-points, bands at 1 k-point) and 3.6 min (36 atoms, 20 k-points, bands at 16 k-points, cell with vacuum) on 4 vCPUs (Intel Xeon).", "HSE06 single point with band energies, 2 runs (12 atoms, 60 k-points): 39 s (bands at 1 k-point) and 2.6 min (bands at 5 k-points) on 16 vCPUs.", "HSE06 single point (12 atoms, 60 k-points): 3.2 min on 16 vCPUs (Intel Xeon).", "r²SCAN+rVV10 single point with band energies (12 atoms, 60 k-points, bands at 1 k-point): 21 s on 4 vCPUs (AMD EPYC).", "r²SCAN+rVV10 single point with band energies (36 atoms, 20 k-points, bands at 16 k-points, cell with vacuum): 75 s on 16 vCPUs (AMD EPYC).", "r²SCAN+rVV10 single point, 3 runs: from 37 s (24 atoms, 9 k-points, cell with vacuum) to 53 s (12 atoms, 150 k-points) on 4 vCPUs (AMD EPYC), summing to 2.3 min.", "r²SCAN+rVV10 single point, 4 runs (cell with vacuum): from 25 s (24 atoms, 20 k-points) to 32 s (36 atoms, 20 k-points) on 16 vCPUs (AMD EPYC), summing to 1.8 min.", "HSE06 single point (24 atoms, 9 k-points, cell with vacuum): 83 s on 16 vCPUs (AMD EPYC).", "r²SCAN+rVV10 relaxation in a fixed cell, 4 runs (cell with vacuum): from 54 s (36 atoms, 8 k-points, 8 steps) to 86 s (24 atoms, 16 k-points, 12 steps) on 16 vCPUs (AMD EPYC), summing to 4.6 min.", "Together these used 7.7 vCPU-hours.", "These runs were for 4 cuts of its faces together."]}}